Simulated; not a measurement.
{"formula": "NiRh2S2", "space_group": "Ibam", "property": "electric field gradients and quadrupole couplings", "method": {"name": "r²SCAN", "program": "our DFT code", "known_error": "In our tests on 74 crystals, 83 quadrupole couplings of various elements lay typically 10% from the measured ones, and within 25% four times in five, though small ones can be far off."}, "notes": ["The gradients are for atoms at rest. Vzz is the tensor's principal value of largest size. A coupling is the size of eQVzz/h, for the isotope's tabulated quadrupole moment Q (Stone, IAEA, INDC(NDS)-0833, 2021).", "The gradient at Ni is less sure than the known error says. In our repeats of gradients over 0.3 × 10²¹ V/m² that passed our other checks, our DFT code's and VASP's sizes differed by over a quarter at 17 of 48 sites of Ni and 12 of 44 of Ir, against 4% of all others."], "caution": "Some of these results are doubtful; see the notes after them.", "values": {"sites": {"Ni": {"Vzz_1e21_V_per_m2": 3.07, "asymmetry": 0.76, "isotope": "61Ni", "quadrupole_coupling_size_MHz": 12.0, "highest_NQR_line_MHz": 6.58}, "Rh": {"Vzz_1e21_V_per_m2": -5.27, "asymmetry": 0.96}, "S": {"Vzz_1e21_V_per_m2": -3.38, "asymmetry": 0.1, "Vzz_axis": "towards a neighbouring Rh", "isotope": "33S", "quadrupole_coupling_size_MHz": 5.66, "highest_NQR_line_MHz": 2.84}}}, "structure": {"cell": {"a": 5.782, "b": 9.826, "c": 4.745}, "sites": [["Ni", "4a", 0, 0, 0.25], ["Rh", "8j", 0.1184, 0.3779, 0], ["S", "8j", 0.2301, 0.1424, 0]], "relaxed_in": "r²SCAN", "starting_structure": "a calculated one from the Alexandria database"}, "ground_state": {"method": "r²SCAN", "program": "our DFT code", "energy_above_hull_meV_per_atom": 109, "magnetic_order": "none"}, "notes_on_the_results": {"notes": ["Among the atoms of S, Vzz lies along 2 different directions.", "By Löwdin's projections, S's p orbital along the axis of Vzz holds 1.51 electrons, and the two across it 1.44 each on average. These counts move charge from anions to cations, so they compare only between sites with like neighbours, and to about 0.03 electron. In our tests an imbalance of under 0.2 electron followed the gradient poorly.", "At Ni and Rh, a coarser mesh of k-points may change the gradient by up to a quarter, or by 0.04 × 10²¹ V/m² where it is small.", "Where the asymmetry is near 1, Vzz's sign and axis say little."]}, "run_times": {"this_property": ["Our DFT code, r²SCAN single point with electric field gradients, 2 runs (10 atoms): 23 s (1,568 k-points) and 29 s (3,456 k-points) on 16 vCPUs (Intel Xeon).", "Our DFT code, r²SCAN single point (10 atoms, 768 k-points): 50 s on 4 vCPUs (Intel Xeon).", "Together these used 17 vCPU-minutes."]}}